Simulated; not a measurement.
{"formula": "SrLa2Mn3O9", "space_group": "P-3c1", "property": "band gap", "method": {"name": "HSE06, without phonons or spin–orbit coupling", "program": "dft", "known_error": "In our tests HSE06 and r²SCAN disagreed on which magnets are half-metals, as on Co₂MnSi and Co₂FeSi, and we have no test of one spin's gap against measurement."}, "notes": ["HSE06 exaggerates a metal's splitting of the spins, and can make a half-metal of one that really has no such gap, or no moments.", "The calculation keeps the crystal's symmetry, so it could miss a gap that needs orbitals or charges to order, or atoms to pair.", "The remaining notes are on the crystal's structure and ground state.", "r²SCAN+U can choose the wrong magnetic order, or give one to a crystal that really has none."], "caution": "The crystal's structure or ground state is in some doubt; see the notes after the results.", "values": {"band_gap_eV": 0.0, "gap_of_one_spin_eV": 4.64, "sizes_of_the_largest_moments_within_atomic_spheres_μB": {"Mn": 3.3}}, "structure": {"cell": {"a": 5.512, "c": 13.348}, "sites": [["Sr", "2a", 0, 0, 0.25], ["La", "4d", "1/3", "2/3", 0.0852], ["Mn", "2b", 0, 0, 0], ["Mn", "4d", "1/3", "2/3", 0.3327], ["O", "6f", 0.4627, 0, 0.25], ["O", "12g", 0.1182, 0.3365, 0.9198]], "relaxed_in": "r²SCAN+U (U = 1.7 eV on Mn)", "starting_structure": "a calculated one from the Alexandria database"}, "ground_state": {"method": "r²SCAN+U", "program": "dft", "energy_above_hull_meV_per_atom": 0, "band_gap_eV": 0.0, "magnetic_order": "ferromagnetic"}, "notes_on_the_results": {"notes": ["It is a half-metal in HSE06: the minority spin has a gap of 4.64 eV, with the Fermi level about 2.6 eV above the gap's lower edge.", "In r²SCAN+U it is a half-metal too.", "The remaining notes are on the crystal's structure and ground state.", "The Mn ions lie on a symmetry axis and, by a rough count from the net moment, may have their d level partly filled, and no run started from a Jahn–Teller distortion that alternates from ion to ion. So r²SCAN+U could have missed a gap that needs such a distortion, or an order of the orbitals or charges.", "The crystal comes out as a metal with its U, which suits insulators: a U favours moments, and an order of charges or orbitals that would open a gap can be missed."]}, "run_times": {"this_property": ["HSE06 single point with band energies, 2 runs (30 atoms, 50 k-points, bands at 9 k-points, spin-polarised): 85 s to 1.7 min each on 32 vCPUs (AMD EPYC).", "PBEsol+U single point, 6 runs (30 atoms, 9 k-points, spin-polarised): 9 to 20 s each on 4 vCPUs (AMD EPYC), summing to 99 s.", "PBEsol+U search for the lowest filling of the orbitals (30 atoms, 9 k-points, spin-polarised, light settings): 1.9 min on 4 vCPUs (AMD EPYC).", "Together these used 1.9 vCPU-hours."]}}